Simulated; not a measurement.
{"material": "amorphous SiO₂", "defect": "Os in place of Si", "method": "These results are calculated by density functional theory, in the hybrid HSE06 unless a key names another functional. The film is modelled by 6 periodic cells, with no surface, which were chosen from 12 for a low energy, a wide gap and few dangling bonds. First the learned potential PET-MAD-S 1.6 quenched them from the melt at about 80 K/ps, with springs to keep hot anions from pairing. r²SCAN then aged each by keeping whichever of over 100 local disturbances lowered it, and r²SCAN+rVV10 relaxed it to zero stress. Plain r²SCAN then relaxed its atoms once more. Each site is a random Si atom of a cell. The film only relaxes about the defect, and isn't melted or annealed with it, so an impurity that was there during growth may be bonded otherwise. Our plane-wave PAW DFT code relaxed each charge at fixed volume and spin, first in r²SCAN (500 eV) from distorted starts and from the neighbouring charges' structures, and then in HSE06 (450 eV) from the best of those, at the k-point (¼, ¼, ¼), with Γ too for the band edges. Spin–orbit coupling and zero-point motion are left out. Charged cells have Kumagai and Oba's correction, and vertical levels that of Gake et al., both in our own code, with the film's dielectric constants from perturbation theory in r²SCAN, at Γ in one to three of its cells.", "known_error": "In our tests, mostly on vacancies, H and main-group guests in oxides and nitrides, a site's thermodynamic level in HSE06 moved by 0.05 eV in VASP at the same structures (root mean square), by 0.2 in a cell four times as large, and by 0.2 with 60% more starts, which moved a mean of six sites by 0.1. Most hardly moved, and a few by 1 eV or more. Those starts moved HSE06's vertical levels by 0.4 eV, and formation energies in both HSE06 and r²SCAN by 0.2, apart from two sites in Si₃N₄. Where we compared them, HSE06's gaps of such cells lay from about 1.5 eV under measured ones (SiO₂ and AlN) to about 1 over (Nb₂O₅), so whether a level near an edge is in a real film's gap isn't settled.", "check_against_measurements": "In HSE06, eleven vertical levels in amorphous oxides were 0.9 eV from measured absorption, photoemission and detrapping energies (root mean square), which misses our bar of 0.6, though an absorption also has the attraction that these leave out. The error in a change was 1.2 eV, against 2.1 for predicting none. HSE06's thermodynamic levels in two silicate glasses failed against redox potentials in melts: under 80% of pairs were in order, and changes were worse than predicting none. A melt compensates each charge and these cells don't, and the errors follow the defect's charge, by about 1 eV for each unit.", "warnings": ["Some of these results are doubtful; see the notes after them."], "definitions": "A level is the Fermi level at which two relaxed charges are equal in energy, whatever barrier lies between them. A vertical level keeps the atoms of its first charge, and has no attraction between electron and hole. Each method's edges are its own highest filled and lowest empty levels of the same cell with nothing added. They can be tail states, and they and the film's own traps can lie on the miscoordinated atoms that a fast quench leaves. U is the level at which a charge gains an electron less that at which it loses one. It is given only at sites where every carrier is on or beside the defect, and the spin on the Os changes in both steps with no bond between anions made or broken, so its mean needn't be the difference of the mean levels. A carrier counts as spread if under about half of it lies in a sphere of 15 atoms' volume. So small a cell can't hold a shallow, hydrogen-like state. A state with no unpaired electron is spin-restricted. Each method has its own state of each charge, which is the lowest that it found, except that one with a spread carrier has to be 0.7 eV lower to count, and one with a carrier trapped elsewhere 0.5 eV. Charges that weren't tried can be lower, as the film itself can trap further carriers. A bond is any contact within 0.45 Å of the covalent radii's sum that no third atom bridges at over 80°. Formation energies have the Fermi level at the method's own valence edge, and exchange atoms with hcp Os and Si. They leave out what the glass itself gained, where undoing the defect shows a gain. If the Os held all the change, its formal valence would be the charge plus 4. An atom's spin or share is that in its Voronoi cell.", "charges_tried": ["+2", "+1", "0", "−1", "−2"], "site": "3 of 6", "place_angstrom": [5.14, 1.8, 2.71], "bonds_of_the_Si_that_was_there_in_r2scan": "O at 1.61, O at 1.62, O at 1.62, O at 1.64 Å", "the_host_cells_atoms_by_number_of_bonds_in_r2scan": {"O": {"2": 72}, "Si": {"4": 36}}, "structure_before_relaxing_made_from_the_r2scan_host": {"lattice_angstrom": [[11.573, 0.278, -0.173], [0.278, 11.647, -0.398], [-0.173, -0.398, 12.012]], "positions_angstrom": {"O1": [11.55, 1.8, 0.83], "O2": [6.22, 11.76, 7.34], "O3": [9.06, 4.94, 7.55], "O4": [9.46, 1.67, 4.5], "O5": [2.82, 9.29, 10.07], "O6": [7.83, 0.16, 9.58], "O7": [5.97, 9.45, 3.18], "O8": [5.04, 8.09, 9.3], "O9": [9.36, 8.62, 0.98], "O10": [10.92, 0.62, 6.37], "O11": [7.13, 5.08, 9.16], "O12": [0.29, 8.32, 0.13], "O13": [6.18, 2.17, 6.28], "O14": [11.46, 4.52, 8.47], "O15": [6.84, 6.25, 6.73], "O16": [9.42, 6.23, 2.07], "O17": [9.95, 2.42, 8.13], "O18": [7.97, 3.73, 5.26], "O19": [4.25, 6.67, 6.3], "O20": [4.4, 7.66, 2.12], "O21": [3.64, 11.32, 11.55], "O22": [7.16, 9.54, 8.37], "O23": [1.06, 10.72, 11.32], "O24": [9.03, 8.34, 3.58], "O25": [0.81, 1.28, 8.5], "O26": [10.84, 4.31, 1.14], "O27": [2.21, 3.88, 9.85], "O28": [11.27, 8.5, 5.04], "O29": [9.69, 3.98, 3.41], "O30": [7.28, 8.12, 10.61], "O31": [9.84, 0.25, 11.17], "O32": [7.1, 7.46, 2.0], "O33": [9.38, 9.54, 9.69], "O34": [6.67, 11.41, 4.75], "O35": [1.03, 6.26, 1.43], "O36": [5.77, 2.05, 1.22], "O37": [2.91, 9.65, 0.79], "O38": [0.55, 5.64, 10.83], "O39": [10.62, 11.47, 8.32], "O40": [3.7, 2.53, 2.79], "O41": [3.81, 9.52, 7.5], "O42": [4.88, 0.26, 3.14], "O43": [10.87, 10.9, 0.81], "O44": [11.3, 9.16, 2.58], "O45": [2.97, 0.24, 9.46], "O46": [2.83, 4.79, 7.46], "O47": [3.2, 2.32, 7.94], "O48": [2.83, 7.27, -0.07], "O49": [8.33, 0.5, 6.56], "O50": [5.54, 6.06, 10.92], "O51": [5.14, 8.74, -0.09], "O52": [2.07, 9.24, 5.57], "O53": [10.55, 3.68, 5.95], "O54": [6.18, 2.53, 3.71], "O55": [4.28, 10.4, 4.9], "O56": [2.76, 7.27, 8.41], "O57": [4.34, 1.89, 10.96], "O58": [8.51, 7.28, 8.47], "O59": [1.81, 7.33, 3.75], "O60": [1.57, 6.69, 6.22], "O61": [5.64, 11.17, 9.85], "O62": [9.91, 10.68, 4.3], "O63": [0.06, 3.0, 11.02], "O64": [4.72, 4.18, 9.17], "O65": [2.75, 4.99, 2.92], "O66": [5.87, 7.0, 4.3], "O67": [11.7, 5.56, 3.37], "O68": [1.82, 3.33, 1.11], "O69": [5.49, 4.56, 5.28], "O70": [2.43, 0.01, 6.89], "O71": [6.23, 3.59, 11.29], "O72": [4.28, 4.17, 0.85], "Si73": [10.28, 3.91, 7.55], "Si74": [9.55, 11.15, 9.48], "Si75": [2.54, 10.13, 11.44], "Si76": [1.23, 6.99, 0.02], "Si77": [10.85, 9.31, 1.02], "Si78": [2.36, 0.97, 8.18], "Si79": [3.82, 8.29, 0.74], "Si80": [5.73, 7.65, 10.69], "Si81": [1.28, 7.89, 5.18], "Si82": [9.57, 0.42, 5.51], "Si83": [10.37, 9.19, 3.91], "Si84": [8.11, 8.6, 9.3], "Si85": [7.85, 5.89, 7.96], "Si86": [3.59, 8.6, 8.82], "Si87": [5.63, 6.13, 5.65], "Si88": [6.75, 11.07, 8.69], "Si89": [8.7, 7.67, 2.13], "Si90": [5.91, 4.7, 10.13], "Si91": [0.65, 4.19, 10.08], "Si92": [2.87, 6.34, 7.09], "Si93": [5.47, 10.8, 3.89], "Si94": [10.89, 1.11, 7.92], "Si95": [5.82, 7.87, 2.92], "Si96": [3.24, 10.19, 6.12], "Si97": [6.72, 0.65, 6.44], "Si98": [4.03, 0.35, 10.66], "Si99": [0.32, 3.05, 0.6], "Si100": [9.45, 3.27, 4.8], "Si101": [10.43, 5.05, 2.49], "Si102": [5.29, 3.13, 0.09], "Si103": [1.47, 5.98, 2.95], "Si104": [3.26, 3.78, 8.63], "Si105": [3.12, 3.77, 1.92], "Si106": [6.44, 3.27, 5.12], "Si107": [11.2, 0.36, 0.21], "Os108": [5.14, 1.8, 2.71]}}, "gap_in_hse06_ev": 7.48, "gap_in_r2scan_ev": 6.37, "levels": [{"charges": "+2/+1", "above_valence_edge_in_hse06_ev": 0.42, "below_conduction_edge_in_hse06_ev": 7.06, "above_valence_edge_in_r2scan_ev": -0.23}, {"charges": "+1/0", "above_valence_edge_in_hse06_ev": 2.39, "below_conduction_edge_in_hse06_ev": 5.09, "above_valence_edge_in_r2scan_ev": 1.7}, {"charges": "0/−1", "above_valence_edge_in_hse06_ev": 4.49, "below_conduction_edge_in_hse06_ev": 2.99, "above_valence_edge_in_r2scan_ev": 3.71}, {"charges": "−1/−2", "above_valence_edge_in_hse06_ev": 7.39, "below_conduction_edge_in_hse06_ev": 0.08, "above_valence_edge_in_r2scan_ev": 6.48}], "vertical_levels": [{"from_charge": "+2", "to_charge": "+1", "above_valence_edge_in_hse06_ev": 1.58, "below_conduction_edge_in_hse06_ev": 5.9}, {"from_charge": "+1", "to_charge": "+2", "above_valence_edge_in_hse06_ev": -0.95, "below_conduction_edge_in_hse06_ev": 8.42, "notes_on_hse06": ["Here it lies within the valence band."]}, {"from_charge": "+1", "to_charge": "0", "above_valence_edge_in_hse06_ev": 3.77, "below_conduction_edge_in_hse06_ev": 3.7}, {"from_charge": "0", "to_charge": "+1", "above_valence_edge_in_hse06_ev": 1.15, "below_conduction_edge_in_hse06_ev": 6.32}, {"from_charge": "0", "to_charge": "−1", "above_valence_edge_in_hse06_ev": 5.96, "below_conduction_edge_in_hse06_ev": 1.52}, {"from_charge": "−1", "to_charge": "0", "above_valence_edge_in_hse06_ev": 3.27, "below_conduction_edge_in_hse06_ev": 4.21}, {"from_charge": "−1", "to_charge": "−2", "above_valence_edge_in_hse06_ev": 8.62, "below_conduction_edge_in_hse06_ev": -1.15, "notes_on_hse06": ["Here it lies within the conduction band."]}, {"from_charge": "−2", "to_charge": "−1", "above_valence_edge_in_hse06_ev": 5.9, "below_conduction_edge_in_hse06_ev": 1.57}], "u_by_charge_in_hse06_ev": {"+1": 1.97, "0": 2.1, "−1": 2.91}, "states_in_hse06": [{"charge": "+2", "unpaired_electrons": 2, "carriers": "on or beside the defect", "lowest_of_the_charges_tried_at_fermi_levels": "below 0.42 eV", "formation_energy_in_r2scan_ev": 7.18, "correction_included_in_hse06_ev": 2.0, "bonds_of_the_added_Os": "O at 1.75, O at 1.79, O at 1.79, O at 1.79 Å", "atoms_with_most_spin": [{"atom": "Os108", "spin": 1.12}, {"atom": "O40", "spin": 0.28, "from_the_added_atom_angstrom": 1.8, "bonds": "Si at 1.73, Os at 1.79 Å"}, {"atom": "O42", "spin": 0.18, "from_the_added_atom_angstrom": 1.8, "bonds": "Si at 1.75, Os at 1.79 Å"}, {"atom": "O36", "spin": 0.17, "from_the_added_atom_angstrom": 1.8, "bonds": "Si at 1.75, Os at 1.79 Å"}], "other_minima": [{"uncorrected_energy_over_this_in_hse06_ev": 0.1, "unpaired_electrons": 0}], "unpaired_electrons_tried_in_either_method": [0, 2], "starts": {"HSE06": 2, "r²SCAN": 18}, "largest_force_ev_per_angstrom": 0.023, "relaxed_positions_of_atoms_that_moved_over_0.15_angstrom": {"O7": [6.07, 9.4, 3.29], "O13": [6.36, 2.23, 6.36], "O18": [8.05, 3.87, 5.17], "O29": [9.8, 3.83, 3.33], "O34": [6.47, 11.63, 4.68], "O41": [3.64, 9.47, 7.57], "O42": [4.6, 0.02, 3.16], "O49": [8.29, 0.31, 6.52], "O55": [4.29, 10.18, 5.04], "O56": [2.8, 7.17, 8.53], "Si93": [5.42, 10.61, 4.05], "Si102": [5.23, 3.22, -0.04], "Si106": [6.55, 3.4, 5.31], "Os108": [5.21, 1.65, 2.74]}}, {"charge": "+1", "unpaired_electrons": 1, "carriers": "on or beside the defect", "lowest_of_the_charges_tried_at_fermi_levels": "above 0.42 eV and below 2.39 eV", "formation_energy_in_r2scan_ev": 6.95, "correction_included_in_hse06_ev": 0.57, "bonds_of_the_added_Os": "O at 1.77, O at 1.83, O at 1.83, O at 1.83 Å", "atoms_with_most_spin": [{"atom": "Os108", "spin": 0.65}, {"atom": "O40", "spin": 0.11, "from_the_added_atom_angstrom": 1.8, "bonds": "Si at 1.66, Os at 1.83 Å"}], "other_minima": [{"uncorrected_energy_over_this_in_hse06_ev": 0.13, "unpaired_electrons": 3}], "unpaired_electrons_tried_in_either_method": [1, 3], "starts": {"HSE06": 2, "r²SCAN": 14}, "largest_force_ev_per_angstrom": 0.03, "relaxed_positions_of_atoms_that_moved_over_0.15_angstrom": {"O5": [2.65, 9.21, 10.13], "O8": [5.0, 8.35, 9.35], "O26": [10.73, 4.36, 1.04], "O36": [5.91, 2.31, 1.12], "O40": [3.52, 2.3, 2.31], "O41": [3.44, 9.38, 7.54], "O42": [4.48, 0.29, 3.58], "O50": [5.5, 6.15, 10.7], "O52": [1.93, 9.31, 5.39], "O54": [6.45, 2.42, 3.77], "O55": [4.35, 10.14, 5.15], "O56": [2.91, 7.05, 8.59], "O59": [1.81, 7.16, 3.85], "O60": [1.61, 6.86, 6.39], "O63": [-0.06, 3.03, 10.92], "O65": [2.7, 4.83, 2.91], "O68": [1.7, 3.41, 0.92], "O71": [6.16, 3.7, 11.15], "Si86": [3.47, 8.53, 8.91], "Si90": [5.87, 4.79, 9.96], "Si93": [5.4, 10.67, 4.09], "Si96": [3.09, 10.11, 6.15], "Si99": [0.18, 3.09, 0.49], "Si102": [5.22, 3.28, -0.05], "Si105": [3.0, 3.77, 1.73], "Si106": [6.56, 3.3, 5.21]}}, {"charge": "0", "unpaired_electrons": 2, "carriers": "on or beside the defect", "lowest_of_the_charges_tried_at_fermi_levels": "above 2.39 eV and below 4.49 eV", "formation_energy_in_r2scan_ev": 8.65, "bonds_of_the_added_Os": "O at 1.84, O at 1.84, O at 1.90, O at 1.92 Å", "atoms_with_most_spin": [{"atom": "Os108", "spin": 1.41}, {"atom": "O42", "spin": 0.18, "from_the_added_atom_angstrom": 1.9, "bonds": "Si at 1.62, Os at 1.90 Å"}, {"atom": "O36", "spin": 0.18, "from_the_added_atom_angstrom": 1.9, "bonds": "Si at 1.60, Os at 1.92 Å"}, {"atom": "O40", "spin": 0.11, "from_the_added_atom_angstrom": 1.8, "bonds": "Si at 1.64, Os at 1.84 Å"}], "other_minima": [{"uncorrected_energy_over_this_in_hse06_ev": 0.26, "unpaired_electrons": 4}, {"uncorrected_energy_over_this_in_hse06_ev": 0.34, "unpaired_electrons": 0}], "unpaired_electrons_tried_in_either_method": [0, 2, 4], "starts": {"HSE06": 3, "r²SCAN": 15}, "largest_force_ev_per_angstrom": 0.013, "relaxed_positions_of_atoms_that_moved_over_0.15_angstrom": {"O1": [11.4, 1.89, 0.84], "O4": [9.62, 1.66, 4.48], "O5": [2.58, 9.19, 10.15], "O8": [4.97, 8.46, 9.35], "O11": [7.09, 5.09, 9.0], "O15": [6.91, 6.24, 6.6], "O18": [8.08, 3.63, 5.38], "O19": [4.29, 6.51, 6.34], "O23": [1.09, 10.84, 11.46], "O26": [10.68, 4.38, 1.05], "O34": [6.7, 11.26, 4.85], "O36": [6.0, 2.54, 1.2], "O40": [3.47, 2.26, 2.25], "O41": [3.29, 9.36, 7.57], "O42": [4.43, 0.29, 3.78], "O46": [2.67, 4.74, 7.37], "O50": [5.42, 6.21, 10.62], "O52": [1.93, 9.34, 5.33], "O54": [6.55, 2.41, 3.66], "O55": [4.41, 10.05, 5.27], "O56": [2.95, 7.02, 8.62], "O59": [1.82, 7.13, 3.87], "O60": [1.64, 6.93, 6.42], "O61": [5.77, 11.26, 9.9], "O63": [-0.11, 3.04, 10.93], "O64": [4.64, 4.23, 9.0], "O65": [2.68, 4.79, 2.9], "O68": [1.65, 3.44, 0.92], "O69": [5.61, 4.51, 5.13], "O71": [6.12, 3.78, 11.13], "O72": [4.14, 4.29, 0.7], "Si80": [5.69, 7.79, 10.63], "Si86": [3.41, 8.54, 8.94], "Si90": [5.82, 4.82, 9.93], "Si93": [5.37, 10.68, 4.15], "Si96": [3.08, 10.1, 6.16], "Si99": [0.14, 3.11, 0.51], "Si102": [5.27, 3.32, 0.01], "Si105": [3.0, 3.74, 1.71]}}, {"charge": "−1", "unpaired_electrons": 3, "carriers": "on or beside the defect", "lowest_of_the_charges_tried_at_fermi_levels": "above 4.49 eV and below 7.39 eV", "formation_energy_in_r2scan_ev": 12.36, "correction_included_in_hse06_ev": 0.3, "bonds_of_the_added_Os": "O at 1.94, O at 1.94, O at 1.94, O at 1.96 Å", "atoms_with_most_spin": [{"atom": "Os108", "spin": 2.28}, {"atom": "O40", "spin": 0.18, "from_the_added_atom_angstrom": 1.9, "bonds": "Si at 1.60, Os at 1.94 Å"}, {"atom": "O54", "spin": 0.18, "from_the_added_atom_angstrom": 1.9, "bonds": "Si at 1.60, Os at 1.94 Å"}, {"atom": "O42", "spin": 0.17, "from_the_added_atom_angstrom": 2.0, "bonds": "Si at 1.59, Os at 1.96 Å"}], "unpaired_electrons_tried_in_either_method": [1, 3, 5], "starts": {"HSE06": 1, "r²SCAN": 19}, "largest_force_ev_per_angstrom": 0.033, "relaxed_positions_of_atoms_that_moved_over_0.15_angstrom": {"O1": [11.38, 1.9, 0.8], "O4": [9.71, 1.67, 4.49], "O5": [2.55, 9.17, 10.13], "O7": [5.79, 9.54, 3.19], "O8": [4.96, 8.52, 9.34], "O11": [7.06, 5.08, 8.97], "O15": [6.94, 6.23, 6.56], "O18": [8.12, 3.61, 5.44], "O19": [4.32, 6.43, 6.3], "O21": [3.72, 11.19, 11.45], "O23": [1.1, 10.86, 11.43], "O26": [10.58, 4.37, 1.02], "O31": [9.81, 0.08, 11.27], "O32": [7.07, 7.62, 2.02], "O34": [6.72, 11.24, 4.88], "O36": [6.01, 2.75, 1.3], "O40": [3.37, 2.17, 2.03], "O41": [3.26, 9.35, 7.54], "O42": [4.39, 0.38, 3.88], "O43": [10.97, 10.92, 0.95], "O45": [3.17, 0.22, 9.39], "O46": [2.64, 4.73, 7.37], "O50": [5.4, 6.24, 10.55], "O52": [1.96, 9.32, 5.27], "O54": [6.74, 2.2, 3.75], "O55": [4.44, 10.06, 5.29], "O56": [3.01, 7.0, 8.6], "O59": [1.82, 7.06, 3.86], "O60": [1.68, 6.94, 6.41], "O61": [5.81, 11.24, 9.91], "O63": [-0.19, 3.06, 10.89], "O64": [4.62, 4.23, 8.99], "O65": [2.66, 4.73, 2.86], "O67": [11.63, 5.44, 3.28], "O68": [1.56, 3.56, 0.85], "O69": [5.7, 4.49, 5.03], "O71": [6.1, 3.83, 11.13], "O72": [4.04, 4.31, 0.61], "Si80": [5.68, 7.82, 10.6], "Si86": [3.41, 8.54, 8.92], "Si87": [5.69, 6.03, 5.53], "Si90": [5.79, 4.83, 9.91], "Si93": [5.36, 10.76, 4.15], "Si96": [3.09, 10.1, 6.13], "Si99": [0.07, 3.14, 0.47], "Si102": [5.25, 3.37, 0.05], "Si103": [1.45, 5.8, 2.94], "Si105": [2.95, 3.66, 1.64], "Si106": [6.62, 3.14, 5.04]}}, {"charge": "−2", "unpaired_electrons": 2, "carriers": "on or beside the defect", "lowest_of_the_charges_tried_at_fermi_levels": "above 7.39 eV", "formation_energy_in_r2scan_ev": 18.84, "correction_included_in_hse06_ev": 1.45, "bonds_of_the_added_Os": "O at 1.97, O at 2.00, O at 2.01, O at 2.02 Å", "atoms_with_most_spin": [{"atom": "Os108", "spin": 1.62}, {"atom": "O54", "spin": 0.13, "from_the_added_atom_angstrom": 2.0, "bonds": "Si at 1.64, Os at 1.97 Å"}], "other_minima": [{"uncorrected_energy_over_this_in_hse06_ev": 0.22, "unpaired_electrons": 2}, {"uncorrected_energy_over_this_in_hse06_ev": 0.59, "unpaired_electrons": 4}], "unpaired_electrons_tried_in_either_method": [0, 2, 4], "starts": {"HSE06": 3, "r²SCAN": 22}, "largest_force_ev_per_angstrom": 0.03, "relaxed_positions_of_atoms_that_moved_over_0.15_angstrom": {"O1": [11.37, 1.9, 0.82], "O2": [6.36, 11.92, 7.39], "O4": [9.78, 1.71, 4.48], "O5": [2.55, 9.17, 10.14], "O6": [7.99, 0.16, 9.57], "O7": [5.75, 9.54, 3.17], "O8": [4.96, 8.53, 9.34], "O11": [6.99, 5.14, 9.01], "O13": [6.09, 2.07, 6.09], "O15": [6.9, 6.19, 6.54], "O18": [7.99, 3.57, 5.38], "O19": [4.31, 6.39, 6.27], "O21": [3.76, 11.16, 11.46], "O23": [1.14, 10.89, 11.45], "O25": [0.91, 1.18, 8.6], "O26": [10.62, 4.38, 1.08], "O29": [9.55, 4.06, 3.42], "O31": [9.85, 0.03, 11.27], "O32": [7.07, 7.64, 2.02], "O33": [9.43, 9.45, 9.58], "O34": [6.76, 11.09, 4.95], "O36": [6.14, 2.82, 1.38], "O39": [10.76, 11.45, 8.4], "O40": [3.43, 2.18, 2.21], "O41": [3.23, 9.37, 7.57], "O42": [4.42, 0.42, 4.03], "O43": [11.02, 10.92, 0.97], "O45": [3.2, 0.27, 9.43], "O46": [2.6, 4.74, 7.38], "O49": [8.4, 0.61, 6.46], "O50": [5.34, 6.26, 10.6], "O52": [1.94, 9.36, 5.3], "O54": [7.12, 1.98, 3.64], "O55": [4.45, 10.0, 5.31], "O56": [3.02, 7.01, 8.58], "O57": [4.47, 1.87, 11.16], "O59": [1.82, 7.11, 3.86], "O60": [1.69, 6.96, 6.41], "O61": [5.84, 11.26, 9.9], "O63": [-0.16, 3.06, 10.95], "O64": [4.58, 4.24, 9.03], "O65": [2.66, 4.76, 2.92], "O68": [1.6, 3.52, 0.94], "O69": [5.68, 4.46, 4.94], "O71": [6.08, 3.86, 11.17], "O72": [4.06, 4.3, 0.7], "Si80": [5.67, 7.82, 10.61], "Si86": [3.41, 8.54, 8.92], "Si87": [5.68, 5.96, 5.48], "Si90": [5.74, 4.84, 9.96], "Si93": [5.37, 10.75, 4.19], "Si96": [3.1, 10.1, 6.14], "Si98": [4.2, 0.37, 10.7], "Si99": [0.12, 3.14, 0.53], "Si102": [5.31, 3.38, 0.17], "Si103": [1.46, 5.83, 2.96], "Si104": [3.13, 3.77, 8.55], "Si105": [3.0, 3.63, 1.76], "Si106": [6.5, 2.99, 4.78], "Os108": [5.29, 1.86, 2.91]}}], "notes_on_the_results": {"warnings": ["HSE06 often shares a hole between two O in silica, as at five of our six sites of Al there, where spin resonance finds it on one."]}}